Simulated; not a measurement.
{"what": "One He atom of 15 eV hits bare W(100), along the normal, as an ion from a plasma would", "aimed_at": "point 20 of an evenly scattered sequence", "series": "Other records change one of the energy, the projectile, the angle, the aim and the surface.", "method": "Born–Oppenheimer dynamics on r²SCAN forces from plane-wave PAW DFT in VASP, at a cutoff of 400 eV, with the PAW files W_sv_GW and He_GW, one k-point off Γ, Gaussian smearing of 0.2 eV and no dipole correction. Our script moved the atoms by velocity Verlet, with a varying time step. The slab was relaxed in r²SCAN, to forces of 0.04 eV/Å, and starts at rest, with no thermal or zero-point motion. The He arrives as a neutral atom with 15 eV far from the surface, and stands for an ion that has been neutralised on its way in. The atoms at the slab's back are on weak springs, with friction and a mass of at least 16 daltons, so that they take up the shock as a deep solid would. Atoms over 3.6 Å to the side of the first contact have a weaker friction, which takes up what would have spread sideways, unless the projectile has touched them or they're off their sites. Spin-polarised states are tried as atoms come loose, but only for H and for those with two or more unpaired electrons when free, and not always for fast ones, which can be taken out from 1 Å beyond a bond's length. If a trial's state is lower, and the atom or group that gains the moment is loose, that gets the difference back as motion, having been pulled back by too high a state. Otherwise the difference is lost. Whatever comes clear of the slab is taken out of the cell, and its energy is corrected for the rest of its way by calculating it and the slab apart. The run ends 60 fs after the last atom had 1 eV or was on its way out, or at a limit of time or steps. It goes on for up to 510 fs after the hardest collision while a halogen, or a projectile heavier than He, is driven in and most of the energy is potential, since it may then rebound. If a bond has changed, an atom other than H is over 2 Å from its place, or the slab has gained or lost an atom, it's then relaxed with its back held, which is a sudden quench.", "surface": "The slab was cut from the bulk crystal, with 7 atomic layers. The lowest 2 are held at the bulk's places. The cell is narrower than the usual one, in which the electrons converged too slowly. That should matter little, since He of this energy hardly moves W. For this impact it was thickened by 1.6 Å of its crystal. The cell is W₆₄, over 80 Å², and 11.1 Å thick. Here only 8 atoms count as its back, and the rest are free. In r²SCAN its top layer relaxed into the c(2×2) zigzag, with its atoms 0.28 Å to either side of their ideal places.", "known_errors": "This is one trajectory, and no yield or mean. The first collision changes smoothly with the aim and the energy, but what leaves and what damage stays can change wholly with a shift of a few tenths of an Å, as a real surface's vibrations would bring. The surface is undamaged, where one under a plasma is soon disordered. The electrons stay in their ground state, so an ion's neutralisation energy and any heating of the electrons are left out. Along the part of its path that lies no more than 1 Å outside the slab, Lindhard and Scharff's formula puts the projectile's loss to them at 0.7 eV (5% of its energy), which is only a rough guide for so slow an atom. The usual cells' sizes and frictions were tested with the learned potential NEP89 and a ZBL repulsion, on 780 impacts of Ar at 25 to 75 eV on 13 surfaces, against cells of about 800 to 1,500 atoms, which for the amorphous ones were wider but no deeper. The projectile's fate was the same in 97%, and the energy that it kept differed by a mean 0.4% of the impact's. Where either cell lost an atom off its top, both lost as many in about 70%. The counts of broken bonds differed by 28% of their mean. In r²SCAN this method passed our check against measured scattering and trapping of noble gases on Pt and W, which doesn't test damage or sputtering. For Xe of 4 to 14 eV on Pt(111), the 89 of 96 trajectories that left at the measured angles lost a mean 47% of their energy, against 53% measured at 800 K (Rettner, Barker and Bethune, Phys. Rev. Lett. 67, 2183 (1991), read off a later replot). Their mean error was 11% of the loss, and 34% of its larger changes, of which 94% had the right sign. That met the mark that we had set beforehand. Of He atoms of 8, 15 and 25 eV on W(100), in a narrower cell of 64 atoms with the c(2×2) reconstruction, 0 of 32, 4 of 32, 9 of 32 weren't reflected, which a thin slab and a short run overstate, against 1%, 6%, 20% measured (van Gorkum and Kornelsen, Radiat. Eff. 52, 25 (1980)). That met the mark that we had set beforehand.", "depths": "Depths count down from the host's top, which is the highest atom of its own elements in the slab at rest, outside any loose molecule, and are negative above that. Bonds are judged by distance.", "first_atoms_near_the_line_of_flight_in_r²SCAN": [{"atom": "W", "depth_Å": 0.0, "off_the_line_by_Å": 1.65, "bonded_to": "9 W", "its_shortest_bond_Å": 2.49, "Bader_charge_e": -0.11}, {"atom": "W", "depth_Å": 0.0, "off_the_line_by_Å": 1.8, "bonded_to": "9 W", "its_shortest_bond_Å": 2.49, "Bader_charge_e": -0.11}, {"atom": "W", "depth_Å": 1.5, "off_the_line_by_Å": 0.58, "bonded_to": "13 W", "its_shortest_bond_Å": 2.49, "Bader_charge_e": 0.07}, {"atom": "W", "depth_Å": 3.1, "off_the_line_by_Å": 1.84, "bonded_to": "14 W", "its_shortest_bond_Å": 2.71, "Bader_charge_e": 0.02}], "outcome_in_r²SCAN": "The He is reflected, and keeps 13.26 eV (88.4% of its energy). Nothing else leaves within 101 fs. No bond is left broken or new.", "the_trajectory_in_r²SCAN": {"fs": 101, "steps": 82, "the_projectile's_greatest_depth_Å": 0.47, "its_closest_approaches_Å": {"W": 1.17}, "what_came_clear": [{"what": "He", "through": "the top", "clear_after_fs": 37, "kinetic_energy_far_away_eV": 13.26, "degrees_from_the_normal": 15, "turned_by_degrees": 165, "cost_of_the_rest_of_its_way_when_taken_out_eV": -0.01}], "greatest_kinetic_energy_of_one_of_the_slab's_atoms_eV": {"W": {"in_the_trajectory": 0.99, "from_a_head-on_collision_of_two_free_atoms": 1.25}}, "where_the_energy_is_at_the_end_eV": {"the_motion_of_all_that_left": 13.26, "the_motion_of_all_that_stayed": 0.83, "potential_energy": 0.77, "taken_up_by_friction": 0.05, "lost_by_the_total's_error": 0.1}, "some_steps": {"columns": ["fs", "the projectile's depth, Å", "its kinetic energy, eV", "its nearest atom, Å", "the slab's kinetic energy, eV", "the potential energy, eV"], "rows": [[0.5, -3.07, 14.93, "W 3.49", 0.0, 0.07], [2.9, -2.42, 14.74, "W 2.93", 0.0, 0.26], [5.4, -1.77, 14.28, "W 2.42", 0.0, 0.72], [7.9, -1.12, 13.24, "W 2.00", 0.0, 1.76], [10.5, -0.48, 11.08, "W 1.73", 0.01, 3.93], [13.5, 0.16, 7.41, "W 1.44", 0.04, 7.52], [16.2, 0.47, 0.65, "W 1.17", 0.35, 14.11], [18.8, 0.26, 6.28, "W 1.50", 0.95, 7.77], [25.7, -0.97, 11.19, "W 1.78", 1.53, 2.35], [28.4, -1.6, 12.52, "W 2.26", 1.49, 1.06], [31.1, -2.23, 13.01, "W 2.69", 1.42, 0.62], [36.2, -3.48, 13.25, "W 3.75", 1.22, 0.53], [76.7, null, null, null, 0.46, 1.15]]}}, "the_hardest_collision": {"about": "The step with the greatest force on the projectile, before anything had left. Its potential energy counts from the slab at rest and the projectile far away, and is a single point in each method on r²SCAN's structures. ", "fs": 16.2, "depth_Å": 0.47, "nearest_atom": "W", "distance_Å": 1.17, "r²SCAN_force_eV_per_Å": 42.1, "the_projectile's_kinetic_energy_eV": 0.65, "potential_energy_eV": {"r²SCAN": 14.11, "r²SCAN+rVV10": 14.06, "PBEsol": 13.59, "RPBE": 14.57}, "the_methods'_spread": "0.98 eV, which is 7% of the impact's energy"}, "starting_structure": {"about": "36 atoms at and beneath the first contact, relaxed in r²SCAN. All places are in Cartesian Å, with x and y from the aim, and z from the host's top. The line of flight crosses x = y = 0 at z = 2.00.", "cell": [[0.0, 8.942, 0.0], [-8.942, -4.471, 0.0], [0.0, 0.0, 25.1]], "atoms": ["W 0.41 -1.60 0.00", "W -1.80 0.08 0.00", "W 2.67 0.08 0.00", "W 0.41 2.88 0.00", "W -4.06 -1.59 0.00", "W -1.80 -4.39 0.00", "W -4.06 2.88 0.00", "W 2.67 -4.38 0.00", "W 0.42 0.40 -1.50", "W -1.81 -1.91 -1.50", "W -1.81 2.56 -1.50", "W 2.66 -1.91 -1.50", "W 2.66 2.56 -1.50", "W -4.05 0.40 -1.50", "W 0.42 -4.07 -1.50", "W 4.89 0.40 -1.50", "W -1.80 0.35 -3.10", "W 0.43 -1.86 -3.10", "W 0.43 2.62 -3.10", "W 2.67 0.35 -3.10", "W -4.04 -1.85 -3.10", "W -1.80 -4.12 -3.10", "W -4.04 2.62 -3.10", "W 2.67 -4.12 -3.10", "W 0.43 0.37 -4.66", "W -1.80 -1.87 -4.66", "W -1.80 2.60 -4.66", "W 2.67 -1.87 -4.66", "W 2.67 2.60 -4.66", "W -4.04 0.37 -4.66", "W 0.43 -4.10 -4.66", "W 4.90 0.37 -4.66", "W -1.80 0.37 -6.27", "W 0.44 -1.86 -6.27", "W 0.44 2.61 -6.27", "W 2.67 0.37 -6.27"]}, "run_times": ["r²SCAN relaxation in VASP, 3 runs (64 atoms): 2,251 to 3,655 s each on 32 vCPUs (AMD EPYC).", "single points of a free atom or molecule in VASP, in several spin states (r²SCAN) (1 atoms): 33 s on 16 vCPUs (AMD EPYC).", "a leg of a r²SCAN trajectory in VASP (65 atoms): 7,112 s on 32 vCPUs (Intel Xeon).", "single points in VASP (r²SCAN, r²SCAN+rVV10, PBEsol, RPBE), 2 runs (64 to 65 atoms): 1,165 to 1,292 s each on 32 vCPUs (AMD EPYC, Intel Xeon).", "single points of a free atom or molecule in VASP, in several spin states (r²SCAN, r²SCAN+rVV10, PBEsol, RPBE) (1 atoms): 79 s on 16 vCPUs (AMD EPYC).", "r²SCAN single point in VASP, with Bader's charges by critic2 (64 atoms): 726 s on 32 vCPUs (Intel Xeon)."]}